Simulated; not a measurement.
{"formula": "Fe3Si", "space_group": "Fm-3m", "property": "relaxed structure and ground state", "method": {"name": "optB88-vdW", "program": "VASP 6.6.1", "in_general": "The crystal is relaxed with density functional theory in VASP, a plane-wave PAW code, using optB88-vdW, a nonlocal van der Waals functional, with spin. DFT starts from a learned potential's guess (PET-MAD or PET-OMat) where that lies near the starting structure, and from the starting structure too where the guess goes far. A few collinear magnetic orders are tried wherever a moment survives, and the relaxation keeps the starting symmetry unless such an order lowers it. All this is at 0 K, for perfectly ordered crystals, without zero-point energy, spin–orbit coupling or a Hubbard U. VASP gives the energies, forces and stresses, and our own optimiser moves the atoms and the cell, with the stress corrected for the finite cutoff.", "caveats": ["This functional's exchange is a GGA's, which makes a magnetic insulator's gap far too narrow, or closes it. In our test rev-vdW-DF2 gave NiCl₂ 1.0 eV, where HSE06 gave 4.2."]}, "notes": ["This functional's exchange is a GGA's, which makes a magnetic insulator's gap far too narrow, or closes it. In our test rev-vdW-DF2 gave NiCl₂ 1.0 eV, where HSE06 gave 4.2."], "values": {"volume_Å3_per_atom": 10.96, "density_g_per_cm3": 7.41, "formation_energy_eV_per_atom": -0.256, "band_gap_eV": 0.0, "magnetic_order": "ferromagnetic", "net_spin_moment_μB_per_formula_unit": 4.96, "largest_atomic_spin_moment_μB": 2.51}, "structure": {"cell": {"a": 5.598}, "sites": [["Fe", "4a", 0, 0, 0], ["Fe", "8c", 0.25, 0.25, 0.25], ["Si", "4b", 0.5, 0.5, 0.5]], "relaxed_in": "optB88-vdW", "starting_structure": "a measured one from the Crystallography Open Database", "before_relaxation": {"space_group": "Fm-3m", "cell": {"a": 5.662}, "sites": [["Fe", "4a", 0, 0, 0], ["Fe", "8c", 0.25, 0.25, 0.25], ["Si", "4b", 0.5, 0.5, 0.5]]}}, "measured": ["Measured at an unlisted temperature: a = 5.662 Å (Buschow et al., Journal of Magnetism and Magnetic Materials, 1983; COD 9015475). The relaxed volume is 3.4% smaller."], "notes_on_the_results": {"notes": ["Relaxed Fe₃Si: space group Fm-3m, 4 atoms in the primitive cell, 10.96 Å³ per atom, 7.41 g/cm³", "Neighbours: Fe1 has 8 Fe at 2.42 Å and 6 Si at 2.80 Å. Fe2 has 4 Si at 2.42 Å and 10 Fe (4 at 2.42 and 6 at 2.80 Å). Si has 14 Fe (8 at 2.42 and 6 at 2.80 Å). The shortest Si–Si distance is 3.96 Å.", "Formation energy: −0.256 eV per atom, from ferromagnetic bcc Fe (space group Im-3m) and Si (space group Fd-3m).", "Magnetism: ferromagnetic, with a net moment of 4.96 μB per formula unit (μ₀M = 1.317 T). The moments within atomic spheres, whose radii are about 0.4 of each atom's shortest bond and so grow with it, are Fe1 2.51, Fe2 1.29, Si −0.06 μB.", "This is the lowest state found from 14 collinear starts. On the structure relaxed from parallel spins, rougher runs with fewer k-points give the states these energies in meV per Fe, by the share of pairs that are opposed: parallel, 0; 1/4 of Fe1–Fe2 at 2.42 Å, half of Fe2–Fe2 at 2.80 Å and half of Fe1–Fe1 at 3.96 Å, +48; 1/4 of Fe1–Fe2 at 2.42 Å, 1/3 of Fe2–Fe2 at 2.80 Å and half of Fe1–Fe1 at 3.96 Å, +59. With each relaxed and with the full k-points, the best other state lies 46 meV per Fe higher. The list leaves out further states, from +107 up.", "Band gap (optB88-vdW): none, so it is a metal. The density of states at the Fermi level, averaged over about 0.1 eV, is 0.70 per eV per atom. Its spin polarisation is 19%, in favour of the minority spin."]}, "run_times": {"this_calculation": ["VASP, optB88-vdW single point, 15 runs: from 16 s (4 atoms, 8×8×8 k-mesh, spin-polarised, light settings) to 8.6 min (8 atoms, 256 k-points, spin-polarised, light settings) on 16 vCPUs, summing to 25 min.", "VASP, optB88-vdW single point (16 atoms, 128 k-points, spin-polarised, light settings): 4.8 min on 32 vCPUs (AMD EPYC).", "The learned potential PET-OMat, finite-difference Hessian to precondition DFT's relaxation, 3 runs: from 8 s (4 atoms) to 9 s (8 atoms) on 4 vCPUs (AMD EPYC), summing to 25 s.", "VASP, optB88-vdW relaxation, 3 runs (spin-polarised): from 70 s (4 atoms, 432 k-points, 3 steps) to 3.7 min (8 atoms, 256 k-points, 4 steps) on 16 vCPUs (AMD EPYC), summing to 8.3 min.", "VASP, optB88-vdW single point with band energies (4 atoms, 14×14×14 k-mesh, bands at 96 k-points, spin-polarised): 79 s on 16 vCPUs (Intel Xeon).", "Together these used 12 vCPU-hours."]}}